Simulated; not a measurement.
{"formula": "C8H11N3O4Zn", "space_group": "P-1", "property": "relaxed structure and formation energy", "method": {"name": "r²SCAN+rVV10", "program": "dft", "known_error": "On molecular and organic crystals with hydrogen in our tests, none with a Hubbard U, it put 14 formation energies 0.1 eV per atom below their measured enthalpies, and made volumes 5% too small, on average. Its competing phases and elements may have used any of our builds. Put on one zero, their energies agreed within 0.13 meV per atom in nine of ten, but about one magnetic run in fifty ended in another state."}, "notes": ["The hull is built from a list of measured and predicted phases of these elements, in the same method. Most of those were relaxed by a learned potential and then loosely by DFT, which in a few left the potential's cell as it was.", "The formation energy leaves out zero-point energy, which matters with so much hydrogen, and in our tests those of compounds rich in N–H bonds lay 0.06 to 0.19 eV per atom below their measured enthalpies.", "The cohesive energy is relative to free atoms, and not to free molecules.", "An organic compound can lie far above the hull and still keep, since its bonds change only over high barriers.", "The groups are judged by their atoms' distances, and leave out bonds to metals.", "A label such as C1 counts that element's sites, in the structure's order.", "The formation energy is relative to hcp Zn, graphite, O₂ molecules, N₂ molecules and H₂ molecules.", "Our list of phases has no other structure of this formula, so none was compared.", "In a crystal of molecules, the gap in r²SCAN+rVV10 was typically 35 to 45% narrower than by G₀W₀ in our tests."], "structure": {"cell": {"a": 7.41, "b": 8.291, "c": 8.926, "alpha": 97.64, "beta": 107.62, "gamma": 102.46}, "sites": [["Zn", "2i", 0.0794, 0.0943, 0.3953], ["C", "2i", 0.0309, 0.7214, 0.3525], ["C", "2i", 0.0484, 0.5616, 0.2632], ["C", "2i", 0.2025, 0.2552, 0.1394], ["C", "2i", 0.3325, 0.0374, 0.7245], ["C", "2i", 0.4178, 0.6088, 0.6687], ["C", "2i", 0.4467, 0.2977, 0.3852], ["C", "2i", 0.4581, 0.9188, 0.164], ["C", "2i", 0.4879, 0.589, 0.8266], ["O", "2i", 0.0229, 0.285, 0.5271], ["O", "2i", 0.072, 0.8537, 0.2989], ["O", "2i", 0.1987, 0.9522, 0.7656], ["O", "2i", 0.3016, 0.0906, 0.5958], ["N", "2i", 0.0149, 0.1926, 0.0448], ["N", "2i", 0.2574, 0.2295, 0.2925], ["N", "2i", 0.3268, 0.3442, 0.0772], ["H", "2i", 0.0191, 0.8109, 0.0753], ["H", "2i", 0.0164, 0.4559, 0.32], ["H", "2i", 0.0524, 0.4672, 0.8609], ["H", "2i", 0.0844, 0.8747, 0.9142], ["H", "2i", 0.1967, 0.5823, 0.2574], ["H", "2i", 0.2662, 0.5527, 0.5927], ["H", "2i", 0.3576, 0.8956, 0.2307], ["H", "2i", 0.391, 0.5151, 0.8779], ["H", "2i", 0.4323, 1.0178, 0.098], ["H", "2i", 0.4307, 0.8034, 0.0757], ["H", "2i", 0.4853, 0.2725, 0.5054]], "relaxed_in": "r²SCAN+rVV10", "before_relaxation": {"source": "a measured one from the Crystallography Open Database", "space_group": "P-1", "cell": {"a": 7.701, "b": 8.677, "c": 8.918, "alpha": 99.45, "beta": 106.11, "gamma": 105.66}, "sites": [["Zn", "2i", 0.08, 0.0886, 0.3912], ["C", "2i", 0.0366, 0.7299, 0.3592], ["C", "2i", 0.0521, 0.5722, 0.2735], ["C", "2i", 0.1983, 0.2578, 0.1403], ["C", "2i", 0.3228, 0.0646, 0.7269], ["C", "2i", 0.4295, 0.6106, 0.6777], ["C", "2i", 0.4405, 0.2914, 0.3736], ["C", "2i", 0.4727, 0.8828, 0.1615], ["C", "2i", 0.4995, 0.5809, 0.8248], ["O", "2i", 0.0216, 0.2723, 0.5226], ["O", "2i", 0.0819, 0.855, 0.3054], ["O", "2i", 0.192, 0.9808, 0.7678], ["O", "2i", 0.295, 0.1086, 0.5988], ["N", "2i", 0.0134, 0.1947, 0.0487], ["N", "2i", 0.2537, 0.2254, 0.2863], ["N", "2i", 0.3183, 0.3558, 0.0834], ["H", "2i", 0.005, 0.802, 0.034], ["H", "2i", 0.0138, 0.4862, 0.3249], ["H", "2i", 0.0299, 0.4602, 0.8373], ["H", "2i", 0.056, 0.857, 0.912], ["H", "2i", 0.1823, 0.5899, 0.2783], ["H", "2i", 0.2999, 0.5662, 0.616], ["H", "2i", 0.3892, 0.8197, 0.2083], ["H", "2i", 0.4144, 0.5126, 0.8619], ["H", "2i", 0.4391, 0.9793, 0.146], ["H", "2i", 0.4596, 0.8161, 0.0593], ["H", "2i", 0.4834, 0.2696, 0.4735]]}}, "values": {"formation_energy_eV_per_atom": -0.461, "energy_above_hull_meV_per_atom": 135, "cohesive_energy_eV_per_atom": 4.71, "band_gap_eV": 3.29, "gap_is_direct": true, "least_direct_gap_eV": 3.29, "density_g_per_cm3": 1.86, "volume_Å3_per_atom": 9.23, "magnetic_order": "none", "covalent_groups_of_non_metals_per_formula_unit": {"C2H3O2": 2, "C4H5N3": 1}, "dimensions_of_bonding": 0, "is_polar": false, "nearest_neighbours_Å": {"N–H": 1.01, "C–H": 1.08, "C–O": 1.26, "C–N": 1.33, "Zn–O": 2.04}, "neighbours": {"Zn": "4 O (3 at 2.04 and 1 at 2.05 Å) and 1 N at 2.05 Å [ZnO₄N square pyramid]", "C1 and C4": "2 O at 1.26 to 1.27 Å (124 to 125° apart) and 1 C at 1.50 Å", "C2 and C7": "3 H at 1.09 Å and 1 C at 1.50 Å", "C3": "3 N (1 at 1.33, 1 at 1.35 and 1 at 1.36 Å)", "C5": "1 H at 1.08 Å and 2 C at 1.38 and 1.39 Å (C–C–C 116°)", "C6 and C8": "1 H at 1.08 to 1.09 Å, 1 N at 1.33 to 1.34 Å and 1 C at 1.38 to 1.39 Å (N–C–C 123°)", "O1, O2, O3 and O4": "1 C at 1.26 to 1.27 Å and 1 Zn at 2.04 to 2.05 Å (C–O–Zn 114 to 142°)", "N1": "2 H at 1.01 and 1.02 Å (120° apart) and 1 C at 1.33 Å", "N2": "2 C at 1.34 and 1.36 Å (117° apart) and 1 Zn at 2.05 Å", "N3": "2 C at 1.33 and 1.35 Å (117° apart)", "H1 and H4": "1 N at 1.01 to 1.02 Å, facing 1 O at 1.88 to 1.89 Å (N–H···O 159 to 170°)", "H2, H3, H5, H6, H7, H8, H9, H10 and H11": "1 C at 1.08 to 1.09 Å"}, "shortest_distances_of_other_pairs_Å": {"Zn–Zn": 2.94}, "lowest_mixture_of_other_formulas": [{"formula": "NH4CH2O2N", "space_group": "Ibam", "share_of_atoms": 0.407, "formation_energy_eV_per_atom": -0.731, "structure_is_from": "the Materials Project"}, {"formula": "NH3·H2O", "space_group": "Pbca", "share_of_atoms": 0.259, "formation_energy_eV_per_atom": -0.675}, {"formula": "C", "share_of_atoms": 0.259}, {"formula": "ZnO", "space_group": "P6_3mc", "share_of_atoms": 0.074, "formation_energy_eV_per_atom": -1.665, "structure_is_from": "the Materials Project"}], "energy_above_that_mixture_meV_per_atom": 135}, "measured": ["The calculation began from the structure of COD 8101774 (Zeitschrift für Kristallographie - New Crystal Structures 220, 277, 2005)."], "notes_on_the_results": {"notes": ["DFT reaches this structure both by itself and after a learned potential has taken the relaxation's first steps. No distortion of lower symmetry was looked for, except any that an order of spins or orbitals brings, so the crystal may be unstable against one.", "Its volume ends 6% smaller than in the measured structure from which it began. The calculation leaves out thermal and zero-point expansion.", "The strongest bonds, judged by their lengths, form separate Zn₂C₁₆O₈N₆H₂₂ groups, and the shortest contact between those is O–H at 1.88 Å. Between atoms other than H it is O–N at 2.89 Å.", "No moments survive from a start with parallel spins.", "The band gap is direct, at the zone-boundary point k = (0.5, −0.5, 0). Here k is in the reciprocal axes of the conventional cell."]}, "run_times": {"relaxation_and_ground_state": ["The learned potential PET-MAD, first guess at the structure, which DFT may not use (54 atoms): 50 s on 4 vCPUs (AMD EPYC).", "r²SCAN+rVV10 single point, 2 runs (54 atoms, spin-polarised): 10 s (18 k-points) and 15 s (3×3×3 k-mesh) on 16 vCPUs (AMD EPYC).", "r²SCAN+rVV10 relaxation, 4 runs (54 atoms): from 11 s (12 k-points, 6 steps) to 25 s (96 k-points, 2 steps) on 16 vCPUs (AMD EPYC), summing to 82 s.", "r²SCAN+rVV10 single point with band energies, 3 runs (54 atoms, 3×3×3 k-mesh): from 12 s (bands at 24 k-points) to 21 s (bands at 94 k-points) on 16 vCPUs (AMD EPYC), summing to 45 s.", "Together these used 44 vCPU-minutes."]}}